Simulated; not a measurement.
{"formula": "C10H4I2", "space_group": "P2_1/c", "property": "orbital make-up of the electronic states", "method": {"name": "r²SCAN+rVV10, with Löwdin's projections of the states", "program": "our DFT code", "known_error": "In our tests on 61 crystals, our DFT code and VASP agreed within 0.05 eV on a centre and 1 point on a share nine times in ten, but another choice of orbitals often changes a share by 10 to 60% of itself, and typically moves a centre by 0.1 eV, or by 0.3 for an early metal's d and 0.7 for a metal's p."}, "notes": ["Our DFT code projects the states on free atoms' orbitals, made orthogonal by Löwdin's method, and our own script averages over energy, so counts and shares are approximate.", "A shell's centre is the mean energy of the middle 80% of its filled states, over all its element's atoms, and its marks are the means around their 10% and 90% points. Its count includes its share of the bonds, so a formally empty shell has one too.", "Energies are from the valence-band top, and states are counted down to −12 eV, or −17 for C 2p and I 5p. A shell may have gaps between its marks, so its centre is a mean and needn't be a level. Weight in a distant band can pull a mark far out, and the centre too.", "The shares of the highest filled and the lowest empty state are means over any states that are degenerate with them. Those within 0.3 eV can differ, since a flatter band nearby can outweigh that state.", "The rest of the states lies in shells that aren't named, such as most elements' outer s, or in no orbital, as between the atoms.", "These states are calculated without spin–orbit coupling, which would split I 5p.", "The remaining notes are on the crystal's structure and ground state.", "In a crystal of molecules, the gap in r²SCAN+rVV10 was typically 35 to 45% narrower than by G₀W₀ in our tests."], "structure": {"cell": {"a": 4.124, "b": 16.77, "c": 7.827, "beta": 116.46}, "sites": [["C", "4e", 0.0067, 0.049, 0.1467], ["C", "4e", 0.0099, 0.0993, 0.2928], ["C", "4e", 0.0073, 0.1438, 0.4148], ["C", "4e", 0.239, 0.5639, 0.5444], ["C", "4e", 0.2458, 0.5157, 0.6891], ["H", "4e", 0.4279, 0.613, 0.5773], ["H", "4e", 0.4386, 0.5276, 0.8357], ["I", "4e", 0.0086, 0.2216, 0.606]], "relaxed_in": "r²SCAN+rVV10", "starting_structure": "a measured one from the Crystallography Open Database"}, "values": {"filled_shells": {"C 2p": {"electrons_per_atom": 3.1, "centre_eV": null, "lower_mark_eV": null, "upper_mark_eV": -0.9}, "H 1s": {"electrons_per_atom": 0.7, "centre_eV": -5.9, "lower_mark_eV": -9.8, "upper_mark_eV": -3.5}, "I 5p": {"electrons_per_atom": 4.8, "centre_eV": -2.59, "lower_mark_eV": -6.2, "upper_mark_eV": -0.5}}, "shares_within_0.3_eV_of_the_valence_band_top_percent": {"C 2p": 71, "I 5p": 28, "the rest": 1}, "shares_within_0.3_eV_of_the_conduction_band_bottom_percent": {"C 2p": 89, "I 5p": 6, "the rest": 5}, "shares_of_the_highest_filled_state_percent": {"C 2p": 69, "I 5p": 30, "the rest": 1}, "shares_of_the_lowest_empty_state_percent": {"C 2p": 91, "I 5p": 4, "the rest": 5}}, "ground_state": {"method": "r²SCAN+rVV10", "program": "our DFT code", "energy_above_hull_meV_per_atom": 493, "magnetic_order": "none"}, "notes_on_the_results": {"notes": ["Part of C 2p lies far down, among the s bands, which pull its lower mark down to −12.1 eV, and can pull its centre too, which comes out at −5.07 eV, so neither is given as a value."]}, "run_times": {"this_property": ["Our DFT code, r²SCAN+rVV10 single point with density of states (32 atoms, 72 k-points, 448-point k-mesh for the density of states): 74 s on 16 vCPUs (AMD EPYC)."]}}